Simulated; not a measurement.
{"formula": "Cu2CdSnTeSe3", "space_group": "Cm", "property": "Seebeck coefficient against doping and temperature", "of": {"carriers": "holes"}, "method": {"name": "Boltzmann equation at a constant relaxation time, on HSE06's bands with spin–orbit coupling, as our own script fitted them to its levels and r²SCAN's", "program": "The DFT code and BoltzTraP2 26.3.1", "known_error": "In our tests on five undoped semimetals at 300 K, it had the wrong sign in two, and missed the measured coefficients by 8 to 79 μV/K, while it gave another, Fe₂VAl, a false gap of about 1 eV. In later tests with the DFT code on ScAs and WSi₂, whose bands overlap by over 1 eV, it had the right signs, and missed their small coefficients by up to 7 μV/K. In our tests on 16 doped crystals with gaps under 1 eV in r²SCAN, it missed 66 measured coefficients by 20 μV/K in the median, and nine in ten by under 70."}, "notes": ["BoltzTraP2 interpolated the bands from 428 k-points that symmetry leaves distinct, and misses further points near the edges by about 2 meV.", "The undoped values hang on the gap, and the coefficient above all on the assumption that electrons and holes have the same relaxation time. At 300 and 600 K they hold only for a perfect crystal, since a real one's defects can outnumber so few carriers. At 300 K the coefficient can be tens of μV/K off, since the sums count no state over 18 kT from the Fermi level.", "Each mass is that of one parabolic band with as many holes and the same conductivity or Seebeck coefficient. Those are of the holes alone, and count the undoped crystal's own among them.", "The values without an axis are for grains of all orientations side by side. In so low a symmetry the axes are the conductivity's principal ones, which are found anew at each doping and temperature.", "While one sign of carrier conducts, the coefficient depends on how the relaxation time changes with energy, and not on its length. The second set of values has scattering in proportion to the density of states, which in doped crystals missed measurements by more, nearly always falling short, and sometimes had the wrong sign.", "Doping only moves the Fermi level in the static crystal's bands, which is crude at 10²¹ per cm³. Phonon drag and polarons are left out, and whether the crystal can be so doped or so heated isn't calculated.", "The remaining notes are on the crystal's structure and ground state.", "r²SCAN+rVV10 puts Cu's and Ag's filled d levels too high, so such a compound's gap is typically 0.6 to 1.1 eV too narrow, and can close."], "caution": "Some of these results are doubtful; see the notes after them.", "values": {"net_doping_per_cm3": [1e+18, 1e+19, 1e+20, 1e+21], "seebeck_coefficient_microvolt_per_K": {"300 K": [424, 235, 100, 41], "600 K": [534, 360, 193, 83], "900 K": [17, 418, 260, 120]}, "seebeck_coefficient_with_scattering_by_density_of_states_microvolt_per_K": {"300 K": [340, 162, 29, 7], "600 K": [182, 258, 100, 23], "900 K": [-327, 33, 150, 43]}, "seebeck_coefficient_by_axis_microvolt_per_K": {"best conducting": {"300 K": [418, 228, 93, 41], "600 K": [531, 350, 186, 84], "900 K": [101, 418, 255, 119]}, "second": {"300 K": [433, 245, 105, 36], "600 K": [537, 365, 194, 76], "900 K": [-12, 414, 255, 112]}, "third": {"300 K": [427, 240, 110, 47], "600 K": [537, 376, 209, 92], "900 K": [-73, 426, 278, 130]}}, "conductivity_over_relaxation_time_1e18_per_ohm_m_s": {"300 K": [0.06, 0.58, 4.4, 37], "600 K": [0.048, 0.47, 4.2, 36], "900 K": [0.13, 0.43, 4.0, 35]}, "conductivity_over_relaxation_time_by_axis_1e18_per_ohm_m_s": {"best conducting": {"300 K": [0.096, 0.91, 6.4, 51], "600 K": [0.071, 0.69, 6.0, 49], "900 K": [0.15, 0.6, 5.5, 47]}, "second": {"300 K": [0.054, 0.52, 4.4, 35], "600 K": [0.046, 0.45, 4.1, 34], "900 K": [0.13, 0.41, 3.8, 32]}, "third": {"300 K": [0.032, 0.3, 2.5, 26], "600 K": [0.028, 0.27, 2.5, 26], "900 K": [0.1, 0.27, 2.5, 25]}}, "undoped_seebeck_coefficient_microvolt_per_K": {"300 K": -608, "600 K": -317, "900 K": -212}, "undoped_seebeck_coefficient_with_scattering_by_density_of_states_microvolt_per_K": {"300 K": -903, "600 K": -451, "900 K": -294}, "undoped_seebeck_coefficient_by_axis_microvolt_per_K": {"best conducting": {"300 K": -447, "600 K": -242, "900 K": -158}, "second": {"300 K": -674, "600 K": -341, "900 K": -229}, "third": {"300 K": -741, "600 K": -385, "900 K": -258}}, "undoped_conductivity_over_relaxation_time_1e18_per_ohm_m_s": {"300 K": 3.1e-05, "600 K": 0.016, "900 K": 0.17}, "undoped_conductivity_over_relaxation_time_by_axis_1e18_per_ohm_m_s": {"best conducting": {"300 K": 3.4e-05, "600 K": 0.017, "900 K": 0.18}, "second": {"300 K": 3.3e-05, "600 K": 0.017, "900 K": 0.18}, "third": {"300 K": 2.5e-05, "600 K": 0.014, "900 K": 0.14}}, "undoped_carriers_of_each_sign_per_cm3": {"300 K": 88000000000000.0, "600 K": 5.4e+16, "900 K": 7e+17}, "fermi_level_below_the_valence_band_top_eV": {"300 K": [-0.06, 0.01, 0.11, 0.34], "600 K": [-0.19, -0.07, 0.08, 0.33], "900 K": [-0.33, -0.17, 0.02, 0.3]}, "conductivity_mass_in_electron_masses": {"300 K": [0.47, 0.49, 0.64, 0.75], "600 K": [0.6, 0.6, 0.67, 0.78], "900 K": [0.68, 0.68, 0.71, 0.81]}, "seebeck_mass_in_electron_masses": {"300 K": [0.58, 0.6, 0.77, 1.4], "600 K": [0.8, 0.82, 0.98, 1.5], "900 K": [1.0, 1.1, 1.1, 1.5]}, "highest_power_factor_over_relaxation_time_1e10_W_per_m_K2_s": {"300 K": 7.3, "600 K": 25, "900 K": 50}, "doping_at_that_power_factor_per_cm3": {"300 K": 4e+20, "600 K": 1e+21, "900 K": 1e+21}, "seebeck_coefficient_at_that_power_factor_microvolt_per_K": {"300 K": 71, "600 K": 83, "900 K": 120}, "with_a_coefficient_of_at_least_100_microvolt_per_K": {"highest_power_factor_over_relaxation_time_1e10_W_per_m_K2_s": {"300 K": 4.4, "600 K": 24}, "doping_at_that_power_factor_per_cm3": {"300 K": 1e+20, "600 K": 6e+20}, "seebeck_coefficient_at_that_power_factor_microvolt_per_K": {"300 K": 101, "600 K": 101}}, "gap_of_these_bands_eV": 0.53}, "structure": {"cell": {"a": 8.385, "b": 8.365, "c": 7.141, "beta": 125.45}, "sites": [["Cu", "4b", 0, 0.237, 0], ["Cd", "2a", 0.4948, 0, 0.4763], ["Sn", "2a", 0.98, 0, 0.4839], ["Te", "2a", 0.383, 0, 0.777], ["Se", "2a", 0.8825, 0, 0.7668], ["Se", "4b", 0.352, 0.257, 0.2074]], "relaxed_in": "r²SCAN+rVV10", "starting_structure": "a calculated one from the Open Quantum Materials Database"}, "ground_state": {"method": "r²SCAN+rVV10", "program": "dft", "energy_above_hull_meV_per_atom": 21, "magnetic_order": "none"}, "notes_on_the_results": {"notes": ["The bands are r²SCAN's, corrected by a fit to HSE06's own levels at 50 k-points. Near the edges the fit misses a point that is left out of it by about 15 meV, on average.", "The bands have a gap of 0.53 eV, against next to no gap or overlap in r²SCAN with spin–orbit coupling. HSE06 was made self-consistent on a thin k-mesh, which can widen a narrow gap by about 0.05 eV.", "Within 0.3 eV of their top, the valence bands have maxima at Γ (one valley) and at Γ (one valley, 0.07 eV lower). Near the valence band's top the fit misses one of HSE06's own levels by 38 meV, so a valley there may be only the fit's, and the holes' masses and coefficients may be well off.", "If the real crystal has a gap, even HSE06 may leave it too narrow or closed, since the structure was relaxed without one, which can move the bonds that set it.", "The undoped crystal's own electrons and holes change the coefficient by 10 μV/K or more up to 10¹⁸ per cm³ at 600 K and up to 10¹⁹ at 900 K, and the second set's often at heavier doping and lower temperature too. Those values hang on the gap, and on giving electrons and holes the same relaxation time.", "The highest power factor is sought among the dopings of 10¹⁷ to 10²¹ per cm³ that give the coefficient the carriers' own sign, and leave the Fermi level within 0.5 eV of the gap. At 600 and 900 K it is still rising at one of those limits. At 300 and 600 K its coefficient is under 100 μV/K in size, so the carriers' own conduction of heat would leave a poor thermoelectric."]}, "run_times": {"this_property": ["r²SCAN single point (8 atoms, 48 k-points): 13 s on 4 vCPUs (AMD EPYC).", "r²SCAN single point (8 atoms, 420 k-points): 29 s on 16 vCPUs (AMD EPYC).", "r²SCAN single point with band energies (8 atoms, 245 k-points, bands at 334 k-points): 28 s on 16 vCPUs (AMD EPYC).", "r²SCAN single point with band energies, 2 runs (8 atoms, 245 k-points): 57 s (bands at 15 k-points) and 79 s (bands at 5 k-points) on 4 vCPUs.", "r²SCAN+SOC single point with band energies, 9 runs (8 atoms, 245 k-points): from 39 s (bands at 8 k-points) to 88 s (bands at 78 k-points) on 16 vCPUs (AMD EPYC), summing to 9.4 min.", "Gaussian-process model of a hybrid's correction to the bands, 4 runs: 2 s each on 4 vCPUs (AMD EPYC), summing to 8 s.", "HSE06+SOC single point with band energies, 3 runs (8 atoms, 16 k-points, light settings): from 3.8 min (bands at 12 k-points) to 4.6 min (bands at 18 k-points) on 16 vCPUs (AMD EPYC), summing to 12 min.", "BoltzTraP2, band interpolation and Boltzmann transport (8 atoms, 8 bands, 428 irreducible k-points): 17 s on 4 vCPUs (AMD EPYC).", "BoltzTraP2, band interpolation and search for valleys (8 atoms, 8 bands, 428 irreducible k-points): 17 s on 4 vCPUs (AMD EPYC).", "Together these used 6.2 vCPU-hours."]}}